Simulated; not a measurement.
{"material": "amorphous La₄₀Sr₃₆Zr₂₄ oxide", "nominal_atomic_percent": {"La": 16.39, "O": 59.02, "Sr": 14.75, "Zr": 9.84}, "how_its_cells_were_made": "The learned potential PET-MAD-S 1.6 cooled 6 melts of about 100 atoms (starting temperature 3900 to 4500 K) at 85 to 280 K/ps, with its pressure corrected to DFT's, to 45% of their starting temperature, and then to 300 K in a few ps. VASP, in r²SCAN+rVV10 without spin, then relaxed each glass's atoms and volume at 0 K. Springs kept the hot anions from pairing. So fast a quench leaves more disorder than a real glass has, and the composition may really crystallise or unmix.", "cell": "Number 3 of 6. One cell's values scatter about the glass's.", "atoms_in_the_cell": {"La": 16, "O": 57, "Sr": 15, "Zr": 9}, "structure": {"method": "A learned potential's quench, last relaxed in r²SCAN+rVV10 by our DFT code.", "cubic_cell_side_angstrom": 11.789, "positions_angstrom": {"La": [[2.81, 10.22, 1.37], [2.27, 9.48, 9.65], [4.82, 7.2, 11.02], [11.13, 5.45, 2.98], [11.24, 8.95, 1.55], [2.93, 7.5, 3.79], [5.27, 0.96, 1.39], [1.59, 2.37, 2.33], [8.06, 3.15, 2.31], [6.51, 4.83, 8.59], [4.55, 1.37, 8.17], [8.37, 8.1, 9.06], [0.97, 10.88, 4.6], [1.74, 3.71, 5.73], [10.82, 3.3, 11.43], [4.76, 4.32, 2.67]], "O": [[6.14, 2.21, 3.65], [6.88, 5.25, 2.57], [8.49, 3.76, 4.58], [3.3, 7.95, 8.05], [6.9, 6.57, 10.02], [6.29, 2.91, 0.71], [6.73, 11.25, 0.23], [11.71, 1.21, 1.06], [3.68, 2.59, 1.54], [5.1, 10.67, 2.94], [0.15, 9.02, 5.87], [8.41, 2.51, 7.1], [2.03, 5.61, 2.81], [4.01, 9.53, 11.16], [4.44, 5.39, 9.59], [0.68, 10.95, 8.68], [9.58, 8.43, 7.1], [8.85, 5.54, 7.7], [1.35, 3.99, 0.27], [2.4, 0.19, 2.85], [9.88, 6.91, 4.23], [1.63, 6.25, 6.05], [9.63, 10.26, 9.08], [0.85, 9.81, 11.72], [2.86, 9.3, 5.51], [4.36, 0.68, 11.05], [5.87, 1.16, 6.19], [6.81, 9.3, 10.27], [4.13, 10.76, 8.6], [10.56, 1.99, 9.45], [0.1, 3.45, 3.89], [3.27, 3.24, 4.21], [3.99, 8.23, 1.92], [7.78, 9.59, 2.59], [11.26, 4.9, 9.53], [2.63, 2.97, 7.95], [9.65, 10.61, 0.63], [0.11, 6.72, 1.07], [2.12, 6.92, 10.82], [8.59, 3.98, 10.09], [9.79, 4.58, 1.35], [1.54, 1.19, 5.58], [5.42, 7.7, 4.32], [7.27, 10.1, 5.92], [9.24, 8.06, 11.4], [5.72, 2.85, 9.3], [6.57, 7.97, 0.92], [9.14, 1.74, 0.63], [10.9, 10.71, 3.15], [9.0, 1.09, 3.42], [1.44, 9.05, 2.86], [10.55, 11.43, 6.38], [6.53, 0.2, 9.08], [4.02, 5.47, 0.7], [0.46, 8.14, 8.38], [6.09, 4.5, 6.13], [11.3, 3.64, 6.92]], "Sr": [[7.53, 6.06, 4.71], [11.44, 7.07, 10.47], [7.55, 1.85, 10.58], [10.3, 2.15, 5.25], [8.18, 11.77, 7.48], [4.11, 3.38, 11.04], [3.92, 1.03, 4.59], [7.06, 11.57, 4.11], [10.75, 6.44, 6.5], [11.02, 11.54, 10.6], [0.65, 1.46, 7.89], [7.95, 5.9, 0.33], [5.04, 9.35, 6.65], [9.38, 9.3, 4.79], [2.27, 5.41, 8.78]], "Zr": [[1.79, 8.09, 6.76], [10.99, 9.89, 7.62], [10.06, 0.39, 1.87], [7.86, 9.52, 0.37], [9.81, 3.86, 8.4], [5.43, 10.85, 10.28], [5.83, 8.77, 2.69], [1.99, 5.79, 0.74], [6.98, 2.87, 5.62]]}}, "density": {"method": "The volume that VASP's r²SCAN+rVV10 gave after the learned potential's quench.", "known_error": "It was 4% from the measured density (root mean square) in 45 oxide glasses and dense films.", "g_per_cm3": 5.34}, "thermal_conductivity": {"method": "Calculated by the harmonic theory of Allen and Feldman, in r²SCAN+rVV10 without spin, by our plane-wave PAW DFT code. That relaxed the cell's atoms again at its volume, to 0.003 eV/Å, and found its force constants by perturbation theory, at 500 eV and Γ. They were interpolated to 4×4×4 wavevectors, with the long-ranged forces of the Born charges. A mode's diffusivity sums its couplings to the others by the heat flux, and we gave that sum's delta function a Gaussian's standard deviation of 0.86 meV, which is four spacings of the lower half of the modes. The modes have Bose–Einstein statistics, and the structure is frozen at every temperature. Anharmonicity, the long free paths of sound waves, any electrons' heat and a film's interfaces are left out.", "known_error": "It usually reads low, and it failed its check on films. For about 55 bulk oxide glasses at room temperature, it gave a median 0.8 of the measured value, and 0.65 to 1.1 for eight in ten. About a quarter of those were measured as diffusivities, which we multiplied by our own heat capacities. For 19 oxide and nitride films the median was 0.8 too, but that range was 0.5 to 1.6, and it predicted the changes between one laboratory's films no better than assuming none. In–Zn and In–Ga–Zn oxides read 0.45 to 0.75, and no oxide of Hf or Zr could be checked. Other temperatures are nearly unchecked, and the cold values can be much lower still, as Si₃N₄'s was at 100 K.", "at_300_k_w_per_m_k": 0.68, "along_x_y_and_z_at_300_k_w_per_m_k": [0.674, 0.655, 0.71], "by_temperature_w_per_m_k": {"100 K": 0.4, "150 K": 0.518, "200 K": 0.596, "250 K": 0.646, "300 K": 0.68, "400 K": 0.718, "500 K": 0.739, "600 K": 0.75}}, "dielectric_response": {"method": "Perturbation theory in r²SCAN+rVV10 by our DFT code, on a shifted 2×2×2 mesh, with the ions' part from the harmonic modes at Γ. One soft mode can dominate that part in a cell.", "known_error": "These weren't themselves checked against measurements. In 356 oxide cells both constants were a median 2% above those of a method in VASP, whose static constant erred by about 25% against measured oxides. That one was 1.6 to 1.8 times too high for five of nine films with much La or Zr, and only 0.4 to 0.6 of the four highest measured constants, those of Nb₂O₅, SrTa₂O₆, LaLuO₃ and a bismuth borate.", "electronic_dielectric_constant": 3.89, "static_dielectric_constant": 18.4, "mean_born_charges_e": {"La": 3.97, "O": -2.47, "Sr": 2.47, "Zr": 4.44}}, "notes_on_the_results": {"remarks": ["1 of the 6 melts showed Bragg peaks at first, and ended amorphous only when cooled again, faster."]}, "run_times": ["r²SCAN+rVV10 relaxation, perturbation theory with a field and Allen–Feldman sums in our DFT code (97 atoms): 733 s on 16 vCPUs (AMD EPYC)."]}